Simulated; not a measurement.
{"formula": "Nb7V", "space_group": "I4/mmm", "property": "magnetic ground state among collinear orders", "method": {"name": "r²SCAN", "program": "dft", "known_error": "On metals of V to Ni other than oxides and halides in our tests, it told rightly whether a magnet has a net moment or is an antiferromagnet in 82 of 96, made strong magnets' net moments 14% too large on average, and gave moments to 13 of 22 that have no magnetic order. Its competing phases and elements may have used any of our builds. Put on one zero, their energies agreed within 0.13 meV per atom in nine of ten, but about one magnetic run in fifty ended in another state."}, "notes": ["The moments are spins alone, and a site's is that within a sphere whose radius is about 0.4 of its atom's shortest bond.", "A label such as Nb2 counts that element's sites, in the structure's order.", "Plain r²SCAN's moments in the antiferromagnetic metals that we tested were about right where the measured ones are large, but 1 to 2 μB too high where those are about 2 μB or less. Plain r²SCAN also gives moments, small or large, to many metals that have no magnetic order."], "caution": "Some of these results are doubtful; see the notes after them.", "structure": {"cell": {"a": 4.638, "c": 13.101}, "sites": [["Nb", "2a", 0, 0, 0], ["Nb", "4e", 0, 0, 0.2502], ["Nb", "8g", 0, 0.5, 0.1233], ["V", "2b", 0, 0, 0.5]], "relaxed_in": "r²SCAN", "starting_structure": "a calculated one from the Alexandria database"}, "values": {"magnetic_order": "antiferromagnetic", "kind_of_order_is_decided_in_this_method": true, "net_moment_μB_per_formula_unit": 0.0, "site_moments_μB": {"Nb2": [0.03, -0.03], "Nb3": [0.11, -0.11, 0.04, -0.04], "V": [1.55, -1.55]}, "list_of_orders": [{"order": "the ground state's order (spins opposed in half of the V–V pairs at 4.64 Å and half at 7.32 Å)", "energy_meV_per_magnetic_atom": -24}, {"order": "parallel spins", "energy_meV_per_magnetic_atom": 0}, {"order": "spins opposed in none of the V–V pairs at 4.64 Å and all at 7.32 Å", "energy_meV_per_magnetic_atom": 27}, {"order": "spins opposed in all of the V–V pairs at 4.64 Å and half at 7.32 Å", "energy_meV_per_magnetic_atom": 36}]}, "ground_state": {"method": "r²SCAN", "program": "dft", "energy_above_hull_meV_per_atom": 31}, "notes_on_the_results": {"notes": ["By their coarse meshes of k-points, the list's energies can be several meV off.", "Spins are opposed in half of the V–V pairs at 4.64 Å and in all at 6.56 Å. The spins form alternating (101) layers, 4.4 Å apart.", "This is the lowest state found from five collinear starts. The list's distances and energies, per V, are from rougher runs with fewer k-points, on the structure relaxed from parallel spins. With the two compared states relaxed and with the full k-points, this state lies 22 meV per V below parallel spins. The list leaves out the state without moments, which lies at +93.", "In its magnetic order, a distortion strains the crystal by up to 0.3%, which is averaged out in the structure that is given."]}}